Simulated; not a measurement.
{"formula": "V4O7", "space_group": "P-1", "property": "lattice thermal conductivity", "of": {"temperature_K": 600}, "method": {"name": "the phonons' Boltzmann equation with three-phonon, four-phonon and isotope scattering but none by spins, and wave-like tunnelling between branches, on forces from r²SCAN+U", "program": "The DFT code, phono3py 4.13 and FourPhonon 1.3, with our own scripts for the force constants", "known_error": "Our test against measurement left out runs that failed such a check."}, "notes": ["The forces are those of the ferromagnetic state that was calculated, at 0 K. Heat that the spins carry is left out, and so is their scattering of phonons. That scattering would lower the lattice's part, above all where the spins are disordered. In our test at 300 K, MnF₂, MnO and MnTe, and NiO and Fe₂O₃ with a U, came out at 0.7 to 1.4 times their measured conductivities, but Cr₂O₃ at 3.4 times.", "An element's sites are numbered in the order in which the structure lists them.", "Wavevectors q are in the reciprocal axes of the conventional cell.", "The remaining notes are on the crystal's structure and ground state.", "In our tests on oxides, the gap in r²SCAN with a U missed measured ones by 0.5 eV on average, and was about as often too wide as too narrow.", "r²SCAN+U can choose the wrong magnetic order, or give one to a crystal that really has none."], "caution": "Some of these results are doubtful; see the notes after them.", "structure": {"cell": {"a": 5.553, "b": 6.854, "c": 6.966, "alpha": 63.31, "beta": 71.54, "gamma": 76.48}, "sites": [["V", "2i", 0.193, 0.0972, 0.2565], ["V", "2i", 0.1868, 0.102, 0.7542], ["V", "2i", 0.2754, 0.632, 0.5925], ["V", "2i", 0.2776, 0.6259, 0.0894], ["O", "2i", 0.03, 0.1689, 0.0155], ["O", "2i", 0.0851, 0.4001, 0.2513], ["O", "2i", 0.1655, 0.7725, 0.3021], ["O", "2i", 0.201, 0.944, 0.5726], ["O", "2i", 0.3576, 0.3294, 0.593], ["O", "2i", 0.4041, 0.525, 0.8496], ["O", "2i", 0.4528, 0.8902, 0.8709]], "relaxed_in": "r²SCAN+U (U = 1 eV on V)", "starting_structure": "a measured one from the Crystallography Open Database"}, "values": {"conductivity_W_per_m_K": null}, "ground_state": {"method": "r²SCAN+U", "program": "dft", "energy_above_hull_meV_per_atom": 0, "magnetic_order": "ferromagnetic"}, "notes_on_the_results": {"notes": ["The conductivity isn't settled, since the fitted force constants miss the harmonic forces by 6.0%, where the limit is 5%. That is a failure of the fit, which in a magnet or a metal can come of the electrons changing their state as the atoms move.", "The fitted force constants miss the cubic forces by 35.6%, where the limit is 25%. That is a failure of the fit, which in a magnet or a metal can come of the electrons changing their state as the atoms move. The solution itself came to 5.15 W/(m K), as a mean over directions. That and the figures below may be far off, and count as no values. The force constants were fitted to the forces in 140 randomly displaced supercells, without the long-range forces of Born charges, for which the crystal's gap in r²SCAN+U is too narrow.", "By direction, the solution came to 4.81 W/(m K) along a, 5.08 along b and 5.33 along c, and its principal values are 4.40, 5.15 and 5.89. The lowest lies 37° from a.", "The heat capacity is 3.77 MJ/(m³ K). In displacements as large as classical thermal motion's, the cubic forces are 24% of the harmonic ones. The strongest bonds set that figure, which says little of a loosely held atom. Over all the modes, most of which carry little heat, the phonons' widths are on average 3.0% of their frequencies. Four-phonon collisions make 6% of the scattering of those that carry the heat.", "Half of the heat is carried by phonons below 88 cm⁻¹, and nine tenths below 241, in a spectrum that reaches 720 and whose widest gap runs from 659 to 711. Half is carried by free paths of over 22 nm, in modes that hold 0.54% of the heat capacity. Half is carried by phonons that are faster than 4.2 km/s, and half by those that live longer than 3.7 ps. These medians follow whichever modes still carry the heat, so more scattering can raise them.", "By frequency, in steps of 50 cm⁻¹ from zero, the shares of the heat are 17, 39, 22, 7, 4, 3 and 2%, with 4% above 350. By branch, counted from the lowest at each wavevector, the first 6 carry 26, 25, 27, 3, 2 and 2%, and the other 60 together 16%.", "These are the 8 modes with the largest shares of the heat on this mesh of 343 wavevectors, each with its number of equivalent wavevectors, its frequency, speed and lifetime, and their joint share: branch 3 at q = (0, 0, 1/7), ×2, 67 cm⁻¹, 8.4 km/s, 11 ps, 3.3%; branch 3 at q = (0, 1/7, 0), ×2, 67 cm⁻¹, 8.4 km/s, 9.4 ps, 2.8%; branch 3 at q = (1/7, 0, 0), ×2, 80 cm⁻¹, 8.6 km/s, 6.1 ps, 2.4%; branch 3 at q = (0, 1/7, 1/7), ×2, 72 cm⁻¹, 8.2 km/s, 8.1 ps, 2.3%; branch 3 at q = (1/7, 1/7, 1/7), ×2, 78 cm⁻¹, 7.4 km/s, 8.4 ps, 2.2%; branch 2 at q = (0, 1/7, 1/7), ×2, 42 cm⁻¹, 4.9 km/s, 18 ps, 1.9%; branch 2 at q = (0, 1/7, 0), ×2, 36 cm⁻¹, 4.6 km/s, 19 ps, 1.7%; branch 1 at q = (1/7, 0, 0), ×2, 33 cm⁻¹, 3.9 km/s, 21 ps, 1.6%. The modes nearest Γ also stand for the longer waves that the mesh misses, so their shares, and those of the lowest frequencies, depend on the mesh.", "It would be 5% higher without four-phonon scattering, the same with one isotope of each element, and the same by relaxation times. Tunnelling between modes gives 18% of it, or 0.95 W/(m K), which is left out of the shares of the heat above. Our own correction for the longest sound waves, which phono3py's mesh samples poorly, gives 13% of the conductivity. In grains of 100 nm, whose walls scatter every phonon, it is 4.16 W/(m K), or 81% as much. Of the heat in those grains, tunnelling aside, half is carried below 104 cm⁻¹ and nine tenths below 269, and the lowest three branches carry 72%. With the bulk crystal's tunnelling, the conductivity within such a grain is 3.93 W/(m K) along a, 4.07 along b and 4.31 along c. Tunnelling isn't calculated again for the mean values without four-phonon scattering, with one isotope of each element and in grains, but is held at 0.95 W/(m K).", "By the fitted force constants, the lowest optical mode at Γ is 158 cm⁻¹, with 77% of its kinetic energy on V (38% on V4 and 24% on V3) and 23% on O; and the lowest mode of the waves that double the cell, at q = (1/2, 1/2, 0), is 101 cm⁻¹, moving the atoms mostly along c, with 77% of its kinetic energy on V (24% on V4 and 22% on V3) and 23% on O.", "A separate calculation of its harmonic spectrum, by frozen waves, found no imaginary mode at its own wavevectors.", "The remaining notes are on the crystal's structure and ground state.", "Learned potentials relaxed some other structures of this formula and put them higher, and DFT didn't calculate them, so one may still be lower."]}, "run_times": {"this_property": ["Drawing of randomly displaced supercells: 3 s on 4 vCPUs (AMD EPYC).", "r²SCAN+U single point, 83 runs (spin-polarised): from 2.1 min (66 atoms, 36 k-points) to 26 min (110 atoms, 20 k-points) on 16 vCPUs, summing to 8.4 h.", "r²SCAN+U single point, 63 runs (spin-polarised): from 7 s (66 atoms, 30 k-points) to 22 s (110 atoms, 20 k-points) on one H100 GPU, summing to 11 min.", "phono3py and FourPhonon, phonon Boltzmann transport with three-phonon scattering and randomly sampled four-phonon processes, after a fit of force constants to given forces (22 atoms, 343 three-phonon q-points): 19 min on 16 vCPUs (Intel Xeon).", "Together these used 140 vCPU-hours and 11 min of an H100."]}}